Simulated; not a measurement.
{"formula": "ZnCl2", "space_group": "I-42d", "property": "Seebeck coefficient against doping and temperature", "of": {"carriers": "electrons"}, "method": {"name": "Boltzmann equation at a constant relaxation time, on HSE06's bands with spin–orbit coupling, as our own script fitted them to its levels and r²SCAN's", "program": "The DFT code and BoltzTraP2 26.3.1", "known_error": "In our only tests with gaps over 1 eV in r²SCAN, on three oxides and TiCoSb, whose gaps reach 2.2 eV, it fell short of all 14 measured coefficients, typically by a third."}, "notes": ["BoltzTraP2 interpolated the bands from 99 k-points that symmetry leaves distinct, and misses further points near the edges by about 1 meV.", "Each mass is that of one parabolic band with as many electrons and the same conductivity or Seebeck coefficient.", "The values without an axis are for grains of all orientations side by side.", "While one sign of carrier conducts, the coefficient depends on how the relaxation time changes with energy, and not on its length. The second set of values has scattering in proportion to the density of states, which in doped crystals missed measurements by more, nearly always falling short, and sometimes had the wrong sign.", "The highest power factor is sought among the dopings of 10¹⁷ to 10²¹ per cm³ that give the coefficient the carriers' own sign, and leave the Fermi level within 0.5 eV of the gap.", "Doping only moves the Fermi level in the static crystal's bands, which is crude at 10²¹ per cm³. Phonon drag and polarons are left out, and whether the crystal can be so doped or so heated isn't calculated.", "The remaining notes are on the crystal's structure and ground state.", "The gap of a halide in r²SCAN+rVV10 is typically 25 to 35% too narrow, by our tests."], "caution": "Some of these results are doubtful; see the notes after them.", "values": {"net_doping_per_cm3": [1e+18, 1e+19, 1e+20, 1e+21], "seebeck_coefficient_microvolt_per_K": {"300 K": [-383, -194, -59, null], "600 K": [-474, -279, -111, null], "900 K": [-528, -331, -151, null]}, "seebeck_coefficient_with_scattering_by_density_of_states_microvolt_per_K": {"300 K": [-333, -152, -36, null], "600 K": [-423, -231, -73, null], "900 K": [-475, -280, -105, null]}, "seebeck_coefficient_by_axis_microvolt_per_K": {"a": {"300 K": [-383, -194, -59, null], "600 K": [-474, -279, -111, null], "900 K": [-528, -331, -151, null]}, "c": {"300 K": [-383, -195, -60, null], "600 K": [-474, -279, -111, null], "900 K": [-528, -332, -152, null]}}, "conductivity_over_relaxation_time_1e18_per_ohm_m_s": {"300 K": [0.065, 0.64, 6.0, null], "600 K": [0.062, 0.62, 5.9, null], "900 K": [0.06, 0.6, 5.7, null]}, "conductivity_over_relaxation_time_by_axis_1e18_per_ohm_m_s": {"a": {"300 K": [0.065, 0.64, 6.0, null], "600 K": [0.062, 0.62, 5.9, null], "900 K": [0.06, 0.6, 5.7, null]}, "c": {"300 K": [0.065, 0.64, 6.0, null], "600 K": [0.062, 0.62, 5.9, null], "900 K": [0.06, 0.6, 5.7, null]}}, "fermi_level_above_the_conduction_band_bottom_eV": {"300 K": [-0.05, 0.02, 0.17, null], "600 K": [-0.15, -0.03, 0.16, null], "900 K": [-0.28, -0.1, 0.14, null]}, "conductivity_mass_in_electron_masses": {"300 K": [0.43, 0.44, 0.47, null], "600 K": [0.45, 0.45, 0.48, null], "900 K": [0.47, 0.47, 0.49, null]}, "seebeck_mass_in_electron_masses": {"300 K": [0.42, 0.42, 0.43, null], "600 K": [0.43, 0.43, 0.44, null], "900 K": [0.43, 0.44, 0.44, null]}, "highest_power_factor_over_relaxation_time_1e10_W_per_m_K2_s": {"300 K": 2.7, "600 K": 7.3, "900 K": 13}, "doping_at_that_power_factor_per_cm3": {"300 K": 3e+19, "600 K": 7e+19, "900 K": 1e+20}, "seebeck_coefficient_at_that_power_factor_microvolt_per_K": {"300 K": -129, "600 K": -134, "900 K": -138}, "gap_of_these_bands_eV": 5.55}, "structure": {"cell": {"a": 5.287, "c": 10.303}, "sites": [["Zn", "4a", 0, 0, 0], ["Cl", "8d", 0.2503, 0.25, 0.125]], "relaxed_in": "r²SCAN+rVV10", "starting_structure": "a calculated one from the Materials Project"}, "ground_state": {"method": "r²SCAN+rVV10", "program": "dft", "energy_above_hull_meV_per_atom": 0, "magnetic_order": "none"}, "notes_on_the_results": {"notes": ["The bands are r²SCAN's, corrected by a fit to HSE06's own levels at 56 k-points. Near the edges the fit misses a point that is left out of it by about 2 meV, on average.", "The bands have a gap of 5.55 eV, against a gap of 4.64 eV in r²SCAN with spin–orbit coupling.", "Within 0.3 eV of their bottom, the conduction bands have minima at Γ (one valley).", "A null Seebeck coefficient at one doping is where the Fermi level would lie over 0.5 eV beyond the gap, which wasn't calculated."]}, "run_times": {"this_property": ["r²SCAN single point, 2 runs (6 atoms): 5 s (75 k-points) and 5 s (245 k-points) on 4 vCPUs (AMD EPYC).", "r²SCAN single point with band energies, 2 runs (6 atoms, 75 k-points): 5 s (bands at 55 k-points) and 5 s (bands at 3 k-points) on 4 vCPUs (AMD EPYC).", "r²SCAN+SOC single point with band energies, 3 runs (6 atoms, 75 k-points): from 11 s (bands at 8 k-points) to 18 s (bands at 30 k-points) on 4 vCPUs (AMD EPYC), summing to 42 s.", "r²SCAN+SOC single point with band energies (6 atoms, 75 k-points, bands at 74 k-points): 12 s on 16 vCPUs (AMD EPYC).", "Gaussian-process model of a hybrid's correction to the bands, 3 runs: 1 to 2 s each on 4 vCPUs, summing to 4 s.", "HSE06+SOC single point with band energies, 2 runs (6 atoms, 32 k-points, light settings): 57 s (bands at 20 k-points) and 93 s (bands at 28 k-points) on 16 vCPUs (AMD EPYC).", "BoltzTraP2, band interpolation and Boltzmann transport (6 atoms, 16 bands, 99 irreducible k-points): 7 s on 4 vCPUs (Intel Xeon).", "BoltzTraP2, band interpolation and search for valleys (6 atoms, 16 bands, 99 irreducible k-points): 3 s on 4 vCPUs (Intel Xeon).", "Together these used 48 vCPU-minutes."]}}